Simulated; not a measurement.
{"property": "adsorption energy", "adsorbate": "HNMe2", "adsorbate_name": "dimethylamine", "adsorbate_formula": "C2H7N", "surface": "bare NiO(100)", "series": ["Adsorption of HNMe2 on bare oxides, changing the oxide"], "definition": "The energy of the slab with one adsorbate, less those of the relaxed clean slab and the free adsorbate, so that a negative one means binding. It has no zero-point, thermal or spin–orbit term.", "method": "Plane-wave PAW DFT, with a dipole correction and Gaussian smearing of 0.01 eV, extrapolated to none. r²SCAN+rVV10 relaxed the slabs at a cutoff of 570 eV with the Γ point. rev-vdW-DF2, RPBE-D3 and HSE06-D3 are self-consistent single points on those structures, at 510 eV. D3 is the dftd3 library's, with zero damping for RPBE and Becke–Johnson damping for HSE06. The free adsorbate is in a box, at Γ, relaxed from a conformer that the learned potential OrbMol chose. The DFT code's cutoffs are the middle of a smooth edge, and its single points have its search for lower electronic states. Its runs with the adsorbate are spin-polarised, with a free moment.", "slab": "The slab was cut from the bulk crystal, with 3 planes, of which the lowest is held. Its (111) planes of Ni have opposed moments, and the lattice is cubic, at that state's relaxed volume. Its back is bare and relaxed. Its cell has 48 Ni and 48 O, and one adsorbate on one side, which is 0.73 per nm².", "search": "The learned potential PET-MAD with D3, the learned potential PET-OMat with D3 and another learned potential proposed poses from 320 starts and 96 further moves. DFT took a few steps in 10 trials, and went on to relax 5. The search was for the whole molecule, and didn't look for its reactions, whose products may lie much lower. Starts were put in contact, so a barrier may lie between the gas and a structure here.", "known_errors": "Against 25 measured energies of small molecules on bare MgO, TiO₂ and ZnO, r²SCAN+rVV10 passed our check. It missed them by 0.12 eV on average (20% of their mean), always binding too strongly, and changes between like cases by 0.08 eV (23%). The other methods' errors in the energies were 9% in rev-vdW-DF2, 17% in RPBE-D3, 24% in HSE06-D3 and 19% in ωB97M-V. None of those faces was magnetic, so this case counts as unchecked. In 76 adsorptions of molecules on silicon and, less often, its oxide and nitride, mostly weak ones, the mean differences from our values corrected to CCSD(T) were 8% (0.05 eV) for r²SCAN+rVV10, 10% for rev-vdW-DF2, 12% for ωB97M-V, 15% for RPBE-D3 and 17% for HSE06-D3. In 70 random cases, two searches that were at least as thorough as this one differed by over 0.05 eV in five (by up to 1.2 eV, or about 50%), and in a sixth only one of them found a minimum with the molecule whole. So a lower structure is missed in a few per cent or more. In 25 cases, 1.3 to 2 times the area moved the energy by 0.02 eV on average (1%), and 0.19 at most. In 27 cases on nine crystalline faces, a slab half as thick again moved it by 0.01 eV on average (1%) and 0.08 at most, but on rutile TiO₂(110) the thickness moved it by up to 0.3 eV (12%).", "notes": ["No Hubbard U is applied to Ni."], "adsorption_energy_eV": {"r²SCAN+rVV10": -1.32, "rev-vdW-DF2": -1.24, "RPBE-D3": -1.23, "HSE06-D3": -1.17}, "agreement": "The 4 functionals agree on the sign. They span 0.15 eV, or 11% of r²SCAN+rVV10's value.", "log10_of_the_desorption_rate_per_s": {"about": "Only an estimate, which takes the binding energy for the barrier. Its prefactor of 1e16 per second is assumed, and could be off by two or three powers of ten. Each 0.1 eV of error in the energy is about another, and r²SCAN+rVV10 mostly binds too strongly, so the true rate is probably higher, and may lie outside the range. A reaction may come first.", "150 °C": {"r²SCAN+rVV10": 0, "range_over_the_functionals": [0, 2]}, "300 °C": {"r²SCAN+rVV10": 4, "range_over_the_functionals": [4, 6]}}, "in_r²SCAN+rVV10": {"geometry": {"about": "A bond here is a distance within 0.4 Å of the sum of two covalent radii, or 0.3 Å with H.", "binding": "Its N is bonded to 1 Ni of the surface.", "bonds_to_the_surface": {"adsorbate N (which had bonds to 2 C and 1 H) to surface Ni (which had bonds to 5 O)": {"ang": [2.08], "bond_index_ICOBI": [0.27]}}, "height_of_its_lowest_N_over_the_outermost_Ni_and_O_ang": 2.22, "its_most_changed_bonds_free_and_adsorbed_ang": {"C–N": [[1.452, 1.468], [1.452, 1.467]], "C–H": [[1.103, 1.093], [1.103, 1.093], [1.092, 1.096], [1.092, 1.096]]}, "angles_free_and_adsorbed_deg": {"at its bonded N": [[109.4, 109.4, 112.1], [108.6, 109.1, 110.7]]}, "largest_move_in_the_slab_but_for_H_ang": {"Ni": 0.14}, "shortest_distance_to_its_periodic_images_ang": 8.15}, "parts_of_the_energy_eV": {"straining_the_slab": 0.13, "straining_the_adsorbate": 0.02, "joining_the_two_in_those_shapes": -1.47}, "rVV10's_term_within_the_whole_eV": -0.32, "bader_charges_e": {"net_on_the_adsorbate's_atoms": 0.1, "at_its_closest_bonds_before_and_after": {"adsorbate N (which had bonds to 2 C and 1 H)": [-1.03, -1.04], "surface Ni (which had bonds to 5 O)": [1.25, 1.25]}}, "dipole_of_the_free_adsorbate_debye": 0.97, "shift_of_the_vacuum_level_on_adsorption_eV": -0.59, "moments_muB": {"free_adsorbate": 0.0, "clean_slab": 0.0, "slab_with_the_adsorbate": 0.0, "of_which_on_the_adsorbate_by_hirshfeld": -0.05, "sum_of_the_slab's_atoms'_sizes_clean_and_covered": [77.9, 77.9]}, "other_relaxed_structures": [{"binding": "Its H is near enough to the surface's Ni for a long or partial bond. It donates 1 hydrogen bond.", "closest_bonds": ["adsorbate H (which had bonds to 1 C) to surface Ni (which had bonds to 5 O), 2.09 Å"], "energy_from_the_same_zero_eV": -0.59}], "structure": {"about": "In Å, from the slab's nearest atom, with z along the outward normal.", "cell_ang": [[11.737, 0.0, 0.0], [0.0, 11.737, 0.0], [0.0, 0.0, 25.0]], "adsorbate": ["C -1.31 0.30 2.67", "N 0.01 0.06 2.08", "C 0.66 -1.09 2.72", "H -1.74 1.21 2.24", "H -1.95 -0.55 2.42", "H -1.26 0.39 3.76", "H 0.60 0.88 2.23", "H 1.67 -1.22 2.32", "H 0.09 -1.99 2.49", "H 0.71 -0.98 3.81"], "nearest_atoms_of_the_slab": ["Ni 0.00 0.00 0.00", "O -1.48 1.51 -0.14", "O 1.50 -1.48 -0.15", "O 1.50 1.50 -0.11", "O -1.49 -1.49 -0.13", "Ni 0.00 -2.93 -0.16", "Ni -2.93 0.01 -0.15", "Ni 2.94 0.01 -0.16", "Ni -2.94 2.95 -0.15", "Ni 0.00 2.95 -0.16", "Ni 2.94 -2.93 -0.15", "O -4.40 1.48 -0.12", "Ni -2.94 -2.93 -0.15", "O -4.40 -1.46 -0.12", "O 4.41 -1.46 -0.12", "O 1.47 -4.39 -0.12", "O -1.46 -4.39 -0.12"]}}, "orbital_levels_from_the_vacuum_eV": {"about": "A thin slab's edges differ from a thick crystal's, and may be those of either face. An empty level within 1.2 eV of the vacuum is left out.", "r²SCAN+rVV10": {"clean_slab_over_the_whole_zone": {"highest_filled": -4.78, "lowest_empty": -2.9}, "free_adsorbate": {"highest_filled": -5.28}, "with_the_adsorbate_on_the_mesh": {"highest_filled": -4.18, "lowest_empty": -2.32, "shares_of_those_on_the_adsorbate": [0.0, 0.01]}}, "HSE06": {"clean_slab_over_the_whole_zone": {"highest_filled": -5.59, "lowest_empty": -2.0}, "free_adsorbate": {"highest_filled": -6.07}, "with_the_adsorbate_on_the_mesh": {"highest_filled": -5.03, "lowest_empty": -1.5, "shares_of_those_on_the_adsorbate": [0.0, 0.1]}}}, "runs_below": "They are those on the slab with its adsorbate, and any that ran out of memory. The references' had like inputs, and are left out with their warnings. The first steps were stopped after six on purpose, which the DFT code can call a failure.", "run_times": ["relaxations with a learned potential, and not DFT (106 atoms): 22 s on one shared H100.", "search for poses with the learned potential PET-MAD-S 1.6.0 and D3 (106 atoms): 756 s on 16 vCPUs (Intel Xeon).", "search for poses with the learned potential PET-OMat-S 1.0.0 and D3 (106 atoms): 455 s on 16 vCPUs (Intel Xeon).", "r²SCAN+rVV10 first steps from several poses in the DFT code, 3 runs (106 atoms): 891 to 1,790 s each on 8 vCPUs (Intel Xeon).", "r²SCAN+rVV10 relaxation, 4 runs (106 atoms): 90 to 383 s each on 8 vCPUs (AMD EPYC, Intel Xeon).", "r²SCAN+rVV10 single point, 3 runs (106 atoms): 324 to 786 s each on 8 vCPUs (AMD EPYC, Intel Xeon).", "rev-vdW-DF2 and RPBE single points (106 atoms): 512 s on 8 vCPUs (Intel Xeon).", "run in the DFT code that needed more memory: 1,354 s on 8 vCPUs (Intel Xeon).", "HSE06 single point (106 atoms): 867 s on 16 vCPUs (Intel Xeon)."]}